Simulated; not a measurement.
{"formula": "C20H30F6FeP", "space_group": "C2/m", "property": "band gap", "method": {"name": "HSE06, without phonons or spin–orbit coupling", "program": "dft", "known_error": "In our tests on 44 magnetic insulators of 3d metals, HSE06 missed the measured gap, mostly an edge of absorption, by 0.7 eV on average, and was usually too wide."}, "notes": ["The least direct gap is taken within one spin.", "Excitations within a partly filled d shell can absorb light far below this gap.", "Coordinates of k are in the reciprocal axes of the conventional cell.", "The remaining notes are on the crystal's structure and ground state.", "r²SCAN+rVV10 can choose the wrong magnetic order, or give one to a crystal that really has none."], "caution": "The crystal's structure or ground state is in some doubt; see the notes after the results.", "values": {"band_gap_eV": 3.26, "gap_type": "between opposite spins", "valence_top_at": "zone-boundary point k = (1, 0, 0)", "conduction_bottom_at": "Γ", "least_direct_gap_eV": 3.35, "least_direct_gap_at": "zone-boundary point k = (1, 0, 0)"}, "structure": {"cell": {"a": 13.648, "b": 9, "c": 8.535, "beta": 107.64}, "sites": [["Fe", "2a", 0, 0, 0], ["C", "4i", 0.1003, 0, 0.7074], ["C", "4i", 0.1119, 0, 0.8866], ["C", "8j", 0.1137, 0.2864, 0.9324], ["C", "8j", 0.1227, 0.1293, 0.9898], ["C", "8j", 0.143, 0.0792, 0.1559], ["C", "8j", 0.1633, 0.1742, 0.3049], ["P", "2d", 0, 0.5, 0.5], ["H", "4i", 0.1765, 0, 0.6892], ["H", "8j", 0.06, 0.0988, 0.6467], ["H", "8j", 0.0542, 0.2996, 0.815], ["H", "8j", 0.0958, 0.3602, 0.0215], ["H", "8j", 0.1304, 0.1271, 0.3956], ["H", "8j", 0.1331, 0.2864, 0.277], ["H", "8j", 0.1853, 0.3258, 0.9142], ["H", "8j", 0.2466, 0.1816, 0.3633], ["F", "4h", 0, 0.3198, 0.5], ["F", "4i", 0.3864, 0, 0.3691], ["F", "4i", 0.4498, 0, 0.6495]], "relaxed_in": "r²SCAN+rVV10", "starting_structure": "a measured one from the Crystallography Open Database"}, "ground_state": {"method": "r²SCAN+rVV10", "program": "dft", "energy_above_hull_meV_per_atom": 55, "band_gap_eV": 1.32, "magnetic_order": "ferromagnetic", "kind_of_order_is_decided_in_this_method": false}, "notes_on_the_results": {"notes": ["The valence top is in the majority spin, and the conduction bottom in the other.", "The remaining notes are on the crystal's structure and ground state.", "Its volume ends 7% smaller than in the measured structure from which it began. The calculation leaves out thermal and zero-point expansion.", "The magnetic order is undecided, since the lowest states are too close to rank with confidence. The spins lie 8.2 Å or more apart and hardly couple, so they would be paramagnetic at all but the lowest temperatures."]}, "run_times": {"this_property": ["HSE06 single point with band energies (58 atoms, 18 k-points, bands at 5 k-points, spin-polarised): 80 s on 16 vCPUs (AMD EPYC)."]}}